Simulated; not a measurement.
{"formula": "CaGa2Ge2", "space_group": "P-3m1", "property": "relaxed structure and formation energy", "method": {"name": "r²SCAN", "program": "dft", "known_error": "On alloys and other crystals with few anions or none in our tests, it missed measured formation enthalpies by 0.05 eV per atom and volumes by 1.5% on average. Its competing phases and elements may have used any of our builds. Put on one zero, their energies agreed within 0.13 meV per atom in nine of ten, but about one magnetic run in fifty ended in another state."}, "notes": ["A learned potential took the relaxation's first steps, and DFT finished it. No distortion of lower symmetry was looked for, except any that an order of spins or orbitals brings, so the crystal may be unstable against one.", "The hull is built from a list of measured and predicted phases of these elements, in the same method. Most of those were relaxed by a learned potential and then loosely by DFT, which in a few left the potential's cell as it was.", "The states at the Fermi level are averaged over about 0.1 eV.", "The formation energy is relative to fcc Ca, α-Ga and diamond Ge.", "Our list of phases has no other structure of this formula, so none was compared."], "structure": {"cell": {"a": 4.183, "c": 7.146}, "sites": [["Ca", "1a", 0, 0, 0], ["Ga", "2d", "1/3", "2/3", 0.3618], ["Ge", "2d", "1/3", "2/3", 0.7389]], "relaxed_in": "r²SCAN", "before_relaxation": {"source": "a calculated one from the Alexandria database", "space_group": "P-3m1", "cell": {"a": 4.239, "c": 7.16}, "sites": [["Ca", "1a", 0, 0, 0], ["Ga", "2d", "1/3", "2/3", 0.362], ["Ge", "2d", "1/3", "2/3", 0.7421]]}}, "values": {"formation_energy_eV_per_atom": -0.374, "energy_above_hull_meV_per_atom": 35, "cohesive_energy_eV_per_atom": 3.48, "band_gap_eV": 0.0, "states_at_fermi_level_per_eV_per_atom": 0.14, "unenhanced_sommerfeld_coefficient_mJ_per_K2_per_mol_of_atoms": 0.34, "density_g_per_cm3": 4.98, "volume_Å3_per_atom": 21.65, "magnetic_order": "none", "dimensions_of_bonding": 3, "is_polar": false, "nearest_neighbours_Å": {"Ga–Ge": 2.52, "Ca–Ge": 3.05}, "neighbours": {"Ca": "6 Ge at 3.05 Å and 6 Ga at 3.54 Å", "Ga": "4 Ge (3 at 2.52 and 1 at 2.70 Å), 3 Ga at 3.12 Å and 3 Ca at 3.54 Å", "Ge": "4 Ga (3 at 2.52 and 1 at 2.70 Å) and 3 Ca at 3.05 Å"}, "lowest_mixture_of_other_formulas": [{"formula": "CaGa2Ge3", "space_group": "Cmc2_1", "share_of_atoms": 0.686, "formation_energy_eV_per_atom": -0.354, "structure_is_by_analogy": true}, {"formula": "CaGaGe", "space_group": "P6_3/mmc", "share_of_atoms": 0.171, "formation_energy_eV_per_atom": -0.619, "structure_is_from": "the Materials Project"}, {"formula": "CaGa4", "space_group": "I4/mmm", "share_of_atoms": 0.143, "formation_energy_eV_per_atom": -0.422, "structure_is_from": "the Materials Project"}], "energy_above_that_mixture_meV_per_atom": 35}, "notes_on_the_results": {"notes": ["The relaxed crystal is itself among the listed phases, one built by analogy with a form of CaAl₂Ge₂.", "No moments survive from a start with parallel spins.", "Its electrons could fill whole bands, but these overlap the next by at least 0.83 eV."]}, "run_times": {"relaxation_and_ground_state": ["The learned potential PET-MAD, first guess at the structure, which DFT may not use (5 atoms): 11 s on 4 vCPUs (Intel Xeon).", "r²SCAN single point, 4 runs (5 atoms): from 7 s (144 k-points, spin-polarised) to 11 s (972 k-points) on 4 vCPUs (AMD EPYC), summing to 33 s.", "r²SCAN relaxation (5 atoms, 450 k-points, 5 steps): 15 s on 4 vCPUs (AMD EPYC).", "r²SCAN relaxation (5 atoms, 972 k-points, 4 steps): 7 s on 16 vCPUs (AMD EPYC).", "r²SCAN single point with band energies (5 atoms, 450 k-points, bands at 238 k-points): 16 s on 4 vCPUs (AMD EPYC).", "Together these used 6.9 vCPU-minutes."]}}